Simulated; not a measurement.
{"formula": "Zr2V3Ni", "space_group": "R-3m", "property": "Bader charges", "method": {"name": "r²SCAN, with Bader's analysis of the density", "program": "our DFT code", "known_error": "In our tests on over 100 crystals, our DFT code's and VASP's mean charges of an element differed by 0.01 e in the median, and by about 0.3 e at most, in perchlorates, where our DFT code's match a calculation with all the electrons."}, "notes": ["A Bader charge is not an oxidation state: in a salt it's usually smaller, and in an alloy it also counts how the atoms share the space.", "Our own script averages the atoms' charges, and gives any maximum of the density on a bond between two like atoms of a non-metal or metalloid to those atoms.", "Electrons between the atoms, as in an electride, count as an atom's unless the density has a maximum there."], "caution": "The crystal's structure or ground state is in some doubt; see the notes after the results.", "values": {"mean_charges_e": {"Zr": 1.17, "V": -0.22, "Ni": -1.66}, "mean_basin_volumes_Å3": {"Zr": 15.4, "V": 15.4, "Ni": 18.6}}, "structure": {"cell": {"a": 5.064, "c": 12.911}, "sites": [["Zr", "6c", 0, 0, 0.3733], ["V", "9d", 0.5, 0, 0.5], ["Ni", "3a", 0, 0, 0]], "relaxed_in": "r²SCAN", "starting_structure": "a calculated one from the Alexandria database"}, "ground_state": {"method": "r²SCAN", "program": "our DFT code", "energy_above_hull_meV_per_atom": 35, "magnetic_order": "antiferromagnetic", "kind_of_order_is_decided_in_this_method": false}, "notes_on_the_results": {"notes": ["The remaining notes are on the crystal's structure and ground state.", "The magnetic order is undecided, since the lowest states are too close to rank with confidence. DFT often gives a metal weak moments that the real one lacks, so this one's may not be real.", "In its magnetic order, a distortion strains the crystal by up to 0.2% and shifts atoms by up to 0.01 Å, which is averaged out in the structure that is given."]}, "run_times": {"this_property": ["Our DFT code, r²SCAN single point with Bader charges (12 atoms, 512 k-points, spin-polarised): 2.1 min on 16 vCPUs (AMD EPYC)."]}}